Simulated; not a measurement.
{"formula": "La2Ir5P2", "space_group": "P4/mmm", "property": "orbital make-up of the electronic states", "method": {"name": "r²SCAN, with Löwdin's projections of the states", "program": "our DFT code", "known_error": "In our tests on 61 crystals, our DFT code and VASP agreed within 0.05 eV on a centre and 1 point on a share nine times in ten, but another choice of orbitals often changes a share by 10 to 60% of itself, and typically moves a centre by 0.1 eV, or by 0.3 for an early metal's d and 0.7 for a metal's p."}, "notes": ["Our DFT code projects the states on free atoms' orbitals, made orthogonal by Löwdin's method, and our own script averages over energy, so counts and shares are approximate.", "A shell's centre is the mean energy of the middle 80% of its filled states, over all its element's atoms, and its marks are the means around their 10% and 90% points. Its count includes its share of the bonds, so a formally empty shell has one too.", "Energies are from the Fermi level, and states are counted down to −12 eV, or −17 for La 5d and P 3p. A shell may have gaps between its marks, so its centre is a mean and needn't be a level. Weight in a distant band can pull a mark far out, and the centre too.", "Densities of states are of both spins, and are converged to about 5%, except beside narrow peaks and in dips. Those at the Fermi level are averaged over about 0.1 eV, so beside a steep edge they take in its tail.", "The rest of the states lies in shells that aren't named, such as most elements' outer s, or in no orbital, as between the atoms. Most metals' empty p shells aren't projected on, so their neighbours' counts and shares take in part of that weight.", "The d shell of La is wide enough to take in part of the neighbours' states, so its weight in the filled states and at the Fermi level can be too high.", "The f shell of La is empty in the free atom, so its count is mixed in from other states, and its weight in the filled states and at the Fermi level depends much on the projection.", "These states are calculated without spin–orbit coupling, which would split Ir 5d."], "structure": {"cell": {"a": 4.149, "c": 9.173}, "sites": [["La", "1a", 0, 0, 0], ["La", "1b", 0, 0, 0.5], ["Ir", "1c", 0.5, 0.5, 0], ["Ir", "4i", 0, 0.5, 0.2395], ["P", "2h", 0.5, 0.5, 0.3502]], "relaxed_in": "r²SCAN", "starting_structure": "a calculated one from the Alexandria database"}, "values": {"filled_shells": {"La 5d": {"electrons_per_atom": 2.3, "centre_eV": -3.34, "lower_mark_eV": -7.4, "upper_mark_eV": -1.1}, "La 4f": {"electrons_per_atom": 0.3, "centre_eV": -2.13, "lower_mark_eV": -4.7, "upper_mark_eV": -0.6}, "Ir 5d": {"electrons_per_atom": 7.9, "centre_eV": -2.87, "lower_mark_eV": -5.5, "upper_mark_eV": -1.1}, "P 3p": {"electrons_per_atom": 3.4, "centre_eV": -5.54, "lower_mark_eV": -7.4, "upper_mark_eV": -1.8}}, "states_at_the_fermi_level_per_eV_per_atom": 0.27, "mean_states_per_eV_per_atom_in_ranges_from_the_fermi_level": {"−1.5 to 0 eV": 0.69, "−0.3 to 0 eV": 0.4, "0 to 0.3 eV": 0.25, "0 to 1.5 eV": 0.43}, "shares_at_the_fermi_level_percent": {"Ir 5d": 54, "La 5d": 12, "P 3p": 9, "La 4f": 2, "the rest": 23}, "states_at_the_fermi_level_per_eV_per_atom_of_its_element": {"La 5d": 0.14, "La 4f": 0.028, "Ir 5d": 0.26, "P 3p": 0.11}}, "ground_state": {"method": "r²SCAN", "program": "our DFT code", "energy_above_hull_meV_per_atom": 143, "magnetic_order": "none"}, "notes_on_the_results": {"notes": ["Within 1.5 eV of the Fermi level the density of states, per eV and atom and averaged over about 0.1 eV, is highest (1.46) at the lower end of that range. Within 1.5 eV of the Fermi level it is lowest (0.24) at +0.15 eV."]}, "run_times": {"this_property": ["Our DFT code, r²SCAN single point with density of states (9 atoms, 324 k-points, 1,792-point k-mesh for the density of states): 9 s on 16 vCPUs (AMD EPYC)."]}}